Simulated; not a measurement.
{"what": "The least recoil energy that knocks AlCl off a surface, as in sputtering and in the ion step of plasma atomic layer etching", "surface": "a rearranged form of amorphous Al₂O₃ with OH, then modified (OH replaced by Cl: 6 in the cell, or 5.4 per nm²)", "kick": "It's given to the group AlCl, led by its Al, with ligands that it shared with its neighbours, along the outward normal. All its atoms get the same velocity, whereas a real collision usually hits one. Of a recoil of the Al alone, only 43% would be the motion of the group as a whole, so its threshold could be quite different.", "series": "Other records change the material, its ending, the modifier, its coverage, the kicked atoms or the angle.", "method": "Born–Oppenheimer molecular dynamics in plane-wave PAW DFT, with r²SCAN in VASP, a cutoff of 400 eV and no dipole correction. It has Γ alone, Gaussian smearing of 0.08 eV, whose free energy it follows, and the PAW files Al, Cl, H and O.", "search": "The kicked atoms are given one common velocity, and the rest start still, at 0 K. Velocity Verlet moves them on VASP's forces, with no thermostat and a time step that keeps each move under about 0.1 Å. As bonds stretch, the electrons are solved again from spin-polarised starts, and a lower state is taken. A trial near the threshold then goes back to about where that state became the lower. The energy that it still gains is added to the outward motion of the kicked atoms and their ligands. A trial ends once the leading atom has turned back, or has come clear, with whatever it carries, by 2.5 Å more than the covalent radii's sum and at least 4 Å, or by 0.8 Å less once it's over the whole slab and pulled by under 0.2 eV/Å. One that does neither in 1.6 ps or 700 steps, or that nears the slab's next image, counts as not leaving. One that is clear counts as leaving if it has energy to spare. That is its kinetic energy along the normal, less the binding that remains and the numerical drift of the total energy, of which a hot molecule, or one with atoms that weren't kicked, is charged only its rise's share. The binding comes from the slab and the fragment calculated apart, each neutral and as it stands. Kicks are tried until one that takes it off and one that doesn't lie within 6%. That assumes that a stronger kick never does less, which can fail where the atom runs into others or can take them with it. Where that seemed likely, a weaker kick was tried too.", "limits": "This is one site and one direction, and counts only the first flight. What leaves is taken to be neutral, and the electrons stay in their lowest state that was found. Their total spin is free to change, which a real flight may be too quick for, and would then cost more. There are no vibrations, which would spread the threshold, and no spin–orbit coupling, which would lower it for a heavy open-shell atom. It isn't the ion energy at which sputtering begins, since an ion passes on only part of its energy, and that has to be turned outwards.", "check_against_measurements": "Three thresholds in r²SCAN were checked against electron-beam damage. A threshold's largest part is the energy to free an atom, which was checked by 24 elements' cohesive energies, without zero-point or spin–orbit terms. In r²SCAN those are a mean of 0.36 eV (6%) off, and the differences between elements 0.51 eV (25%), of which 94% have the right sign. The three thresholds meet the marks that were set beforehand, and those differences miss theirs, of 20%. Neither check has a surface of this sort, so it's unchecked.", "slab": "Al₃₆Cl₆H₈O₅₅, over 111 Å². The slab was cut from a glass that the learned potential PET-MAD-S 1.6 quenched from the melt, and that r²SCAN+rVV10 relaxed to zero stress. Its lower part is held, and carries three split water molecules. That potential placed the water, and annealed the slab, and r²SCAN+rVV10 then chose among several forms. This is one patch of 1.1 nm² of one glass, whose sites differ from each other and from other patches'. All that, and any count in its name, describes the surface as it was first made. A further search with nothing added, on learned potentials and then in DFT, found a rearranged form, which is the start here. Its energy against the first, in eV a cell, is -0.96 in r²SCAN+rVV10, -0.97 in RPBE and -1.06 in rev-vdW-DF2. Back bonds broken: 7 Al–O. New ones: 8 Al–O. It has 2 fewer OH and 1 more H₂O. Some H has gone into the slab, down to 3.7 Å under its top cation. A real surface needn't have this form. The modified layer is the lowest, in r²SCAN+rVV10 in our DFT code, of those that learned potentials proposed after 6,396 trial structures. A plasma leaves a layer that is less ordered, and often thicker. Its lattice is r²SCAN+rVV10's, from our DFT code. Its free atoms were relaxed in r²SCAN in VASP, to a largest force of 0.04 eV/Å.", "threshold_in_r²SCAN": {"eV": 28.1, "between_eV": [27.3, 28.84], "found": "as the middle of those two kicks, to within 2.7%", "the_Al_leaves_just_above_it_as": "AlCl", "ratio_to_the_frozen_removal_energy": 2.29}, "doubts": ["Some of these results are doubtful; see the notes after them."], "the_kicked_atoms": {"about": "In r²SCAN, before the kick. Bonds are judged by distance, up to 1.25 times the covalent radii's sum, but none is counted between a compound's cations, and only one for an H on a non-metal. Bader's charges scatter by about 0.1 e between like atoms.", "kicked_mass_Da": 62.4, "depth_of_the_Al_under_the_highest_atom_Å": 3.8, "bonds_to_the_rest_Å": {"Al–O": [1.71, 1.78, 1.78], "Cl–Al": [2.58]}, "bonds_within_the_group_Å": {"Al–Cl": [2.17]}, "Bader_charges_e": {"the_kicked_Al": 2.46, "the_whole_group": 1.65, "mean_of_the_atoms_that_hold_it": {"Al": 2.47, "O": -1.66}}, "the_slab's_gap_on_these_k_points_eV": 4.06}, "frozen_removal_energy": {"about": "The energy to take the kicked atoms far away with every atom frozen, theirs and the slab's, as single points on the r²SCAN structure. The slab and the free atoms are each neutral, and each the lowest that a few starting spins led to. The other methods start from r²SCAN's electronic states, and only rVV10 has long-range dispersion. Nothing relaxes, so it's more than a desorption energy.", "eV": {"r²SCAN": 12.27, "r²SCAN+rVV10": 12.59, "PBEsol": 11.69, "RPBE": 10.2, "HSE06": 12.16}, "the_methods": "agree that it costs energy", "spread_eV": 2.38, "spread_%_of_r²SCAN's": 19.4, "moments_in_r²SCAN_μB": {"free AlCl": 0, "the slab that is left": 2.0}}, "trials_in_r²SCAN": [{"kick_eV": 17.47, "outcome": "the Al turned back", "after_fs": 152, "steps_calculated": 104, "highest_rise_of_the_group's_centre_Å": 3.57, "drift_of_the_total_energy_%_of_the_kick": 2.4}, {"kick_eV": 21.84, "outcome": "the Al turned back", "kicked_atoms_that_tore_off_the_Al": ["Cl"], "others_that_flew_clear_and_were_taken_out": ["Cl, with 1.1 eV along the normal"], "after_fs": 116, "steps_calculated": 91, "highest_rise_of_the_group's_centre_Å": 4.1, "gained_by_changes_of_spin_state_eV": 0.26, "drift_of_the_total_energy_%_of_the_kick": 1.4}, {"kick_eV": 27.3, "outcome": "the Al turned back", "kicked_atoms_that_tore_off_the_Al": ["Cl"], "others_that_flew_clear_and_were_taken_out": ["Cl, with 3.64 eV along the normal"], "after_fs": 186, "steps_calculated": 139, "highest_rise_of_the_group's_centre_Å": 5.44, "gained_by_changes_of_spin_state_eV": 0.07, "drift_of_the_total_energy_%_of_the_kick": 0.3}, {"kick_eV": 28.84, "outcome": "AlCl leaves", "after_fs": 112, "steps_calculated": 102, "highest_rise_of_the_group's_centre_Å": 6.95, "kinetic_energy_along_the_normal_eV": 8.35, "binding_that_remains_eV": 0.46, "spare_eV": 7.74, "gained_by_changes_of_spin_state_eV": 0.06, "drift_of_the_total_energy_%_of_the_kick": 0.7}, {"kick_eV": 30.46, "outcome": "AlCl leaves", "after_fs": 94, "steps_calculated": 82, "highest_rise_of_the_group's_centre_Å": 6.55, "kinetic_energy_along_the_normal_eV": 11.59, "binding_that_remains_eV": 0.55, "spare_eV": 10.83, "gained_by_changes_of_spin_state_eV": 0.01, "drift_of_the_total_energy_%_of_the_kick": 0.8}, {"kick_eV": 33.99, "outcome": "AlCl leaves", "after_fs": 79, "steps_calculated": 77, "highest_rise_of_the_group's_centre_Å": 6.27, "kinetic_energy_along_the_normal_eV": 16.66, "binding_that_remains_eV": 0.59, "spare_eV": 15.87, "gained_by_changes_of_spin_state_eV": 0.02, "drift_of_the_total_energy_%_of_the_kick": 0.7}, {"kick_eV": 42.32, "outcome": "AlCl leaves", "after_fs": 65, "steps_calculated": 74, "highest_rise_of_the_group's_centre_Å": 6.3, "kinetic_energy_along_the_normal_eV": 26.65, "binding_that_remains_eV": 0.52, "spare_eV": 25.99, "gained_by_changes_of_spin_state_eV": 0.02, "drift_of_the_total_energy_%_of_the_kick": 0.4}], "the_slowest_flight_that_left": {"about": "In r²SCAN, after the kick of 28.84 eV. The rise, the kinetic energy and the pull are along the normal, for the centre of mass of the kicked atoms with any ligands that hung on them, less any that have broken away. Their moment is that within the PAW spheres, which hold only part of it.", "columns": ["fs", "rise_Å", "kinetic_energy_eV", "the_cell's_potential_energy_eV", "pull_back_eV_per_Å", "moment_μB"], "rows": [[5.74, 0.54, 27.08, 1.68, 5.61, 0.0], [11.6, 1.06, 23.7, 4.43, 7.02, 0.0], [17.66, 1.55, 20.21, 6.87, 6.88, 0.0], [24.0, 2.03, 17.04, 9.01, 6.26, 0.0], [30.71, 2.5, 14.3, 10.82, 5.36, 0.0], [39.05, 3.03, 12.32, 12.22, 2.86, 0.4], [47.98, 3.57, 11.07, 13.34, 2.02, 0.52], [56.17, 4.04, 10.24, 14.03, 1.7, 0.52], [64.92, 4.52, 9.56, 14.67, 1.14, 0.47], [73.92, 5.0, 9.1, 14.9, 0.72, 0.4], [84.36, 5.55, 8.78, 15.09, 0.46, 0.31], [94.08, 6.06, 8.59, 15.17, 0.33, 0.23], [103.03, 6.52, 8.46, 15.27, 0.36, 0.21]], "hardest_pull_eV_per_Å": 7.06, "at_a_rise_of_Å": 1.22, "as_AlCl_comes_clear": {"angle_from_the_normal_deg": 14, "kinetic_energy_of_its_sideways_motion_eV": 0.5, "kinetic_energy_of_its_rotation_and_vibration_eV": 1.47, "kinetic_energy_of_the_slab_eV": 3.25, "largest_move_of_an_atom_of_the_slab_Å": 3.87}}, "tests_of_the_method": {"The frozen removal energy in r²SCAN on a shifted 2×2 mesh": {"eV": 12.28, "difference_eV": 0.01, "difference_%": 0.1}, "The whole search in PBEsol, on the slab relaxed in it at the same lattice": {"eV": 26.62, "difference_eV": -1.45, "difference_%": -5.1, "between_eV": [26.21, 27.04]}, "The whole search in RPBE, on the slab relaxed in it at the same lattice": {"eV": 21.99, "difference_eV": -6.08, "difference_%": -21.7, "between_eV": [21.38, 22.6]}}, "structure": {"about": "In Å, with atoms counted from 0.", "cell": [[10.363, 0.0, 0.0], [-0.074, 10.699, 0.0], [0.0, 0.0, 26.0]], "symbols": ["Al", "Al", "O", "O", "O", "Al", "O", "Al", "O", "O", "O", "Al", "O", "O", "O", "Al", "O", "Al", "Al", "Al", "Al", "O", "O", "O", "O", "Al", "O", "O", "O", "Al", "O", "Al", "O", "Al", "Al", "O", "O", "O", "O", "Al", "O", "O", "Al", "O", "H", "H", "O", "H", "H", "O", "H", "H", "Al", "Al", "O", "O", "O", "O", "O", "Al", "O", "O", "Al", "Al", "O", "O", "Al", "O", "Al", "O", "Al", "Al", "O", "Al", "O", "O", "Al", "O", "Al", "Al", "O", "Al", "O", "O", "O", "Al", "O", "Al", "Al", "O", "O", "Al", "Al", "O", "O", "O", "O", "Cl", "Cl", "H", "Cl", "Cl", "H", "Cl", "Cl"], "positions": [[1.776, 5.05, 4.104], [1.059, 2.227, 4.485], [7.309, 9.059, 3.923], [9.895, 2.857, 3.856], [2.843, 6.349, 4.106], [8.641, 10.293, 4.097], [2.407, 3.369, 4.13], [9.449, 4.684, 4.081], [7.394, 1.112, 4.008], [9.609, 8.793, 4.656], [0.419, 4.942, 5.326], [3.141, 7.388, 5.432], [5.21, 2.731, 4.013], [3.776, 9.044, 5.201], [1.708, 0.529, 4.281], [8.071, 7.672, 4.858], [9.387, 0.712, 5.424], [8.473, 2.212, 4.85], [3.864, 3.176, 5.336], [5.698, 9.097, 4.78], [2.936, 10.63, 5.5], [1.593, 7.613, 6.329], [4.031, 1.361, 5.509], [7.882, 4.029, 4.639], [8.667, 6.339, 3.703], [10.305, 8.272, 6.16], [9.011, 7.104, 6.36], [6.329, 7.542, 5.528], [4.096, 6.629, 6.674], [0.954, 4.024, 6.782], [0.801, 2.328, 6.245], [0.226, 0.58, 6.739], [2.728, 4.054, 6.619], [5.694, 1.061, 4.626], [6.879, 4.149, 6.114], [1.936, 10.629, 6.955], [9.971, 9.604, 7.252], [5.972, 10.427, 5.972], [5.134, 4.168, 6.174], [5.875, 6.843, 7.183], [7.274, 5.504, 7.122], [7.605, 2.534, 6.503], [4.009, 4.947, 7.604], [0.467, 5.129, 2.828], [0.559, 4.656, 2.0], [9.216, 6.821, 3.071], [5.081, 10.394, 3.52], [5.632, 10.403, 2.731], [5.85, 3.325, 3.611], [9.748, 10.666, 2.761], [9.607, 0.713, 2.198], [1.074, 0.032, 3.696], [8.896, 5.883, 7.69], [1.955, 7.334, 8.027], [10.003, 4.426, 7.897], [5.268, 5.847, 8.581], [2.353, 5.737, 8.385], [9.838, 1.336, 8.239], [0.317, 7.484, 8.685], [5.939, 10.043, 7.627], [2.479, 1.439, 9.453], [3.659, 4.008, 9.303], [9.471, 4.209, 9.793], [2.62, 10.413, 8.704], [8.696, 5.889, 9.454], [2.779, 8.575, 8.996], [10.063, 9.147, 8.928], [6.36, 8.411, 8.236], [8.128, 1.888, 8.07], [0.612, 5.228, 10.392], [6.896, 3.124, 10.765], [0.644, 1.328, 9.633], [4.503, 10.542, 8.645], [5.168, 5.893, 10.303], [0.88, 10.284, 9.553], [7.898, 3.125, 9.271], [3.664, 2.543, 10.19], [8.794, 8.553, 9.914], [7.069, 8.414, 9.971], [2.757, 8.032, 10.716], [7.012, 0.552, 8.488], [9.24, 2.681, 12.07], [3.466, 6.403, 10.757], [6.43, 7.049, 10.852], [-0.108, 2.568, 10.59], [2.35, 5.097, 10.041], [6.031, 4.609, 11.13], [5.795, 0.457, 9.82], [7.439, 10.769, 12.225], [5.353, 2.023, 10.395], [6.596, 9.987, 10.813], [9.991, 6.832, 10.354], [7.44, 5.723, 11.802], [8.459, 4.168, 11.46], [7.606, 12.481, 11.762], [1.035, 7.838, 11.209], [8.989, 6.731, 11.884], [2.745, 3.407, 11.957], [6.941, 5.791, 13.883], [9.338, 6.793, 12.781], [3.557, 9.66, 11.813], [9.627, -0.394, 12.418], [0.686, 8.554, 11.768], [10.065, 2.746, 13.975], [6.395, 10.408, 13.992]], "held_atoms": [0, 1, 2, 3, 4, 5, 6, 7, 8, 9, 10, 11, 12, 13, 14, 15, 16, 17, 18, 19, 20, 21, 22, 23, 24, 25, 26, 27, 28, 29, 30, 31, 32, 33, 34, 35, 36, 37, 38, 39, 40, 41, 42, 43, 44, 45, 46, 47, 48, 49, 50, 51], "kicked_atoms": [76, 97], "direction_of_the_kick": [0, 0, 1], "moves_of_over_0.2_Å_by_the_end_of_the_trial_at_28.84_eV": {"Al 53": [0.04, -0.31, 0.14], "O 55": [0.0, -0.18, 0.1], "O 56": [0.24, -0.32, 0.44], "O 57": [-0.2, -0.09, 0.04], "Al 59": [-0.25, 0.21, 0.01], "O 60": [-0.39, 0.12, -0.65], "O 61": [-1.57, 0.63, 3.48], "Al 63": [-0.18, 0.09, -0.05], "O 65": [-0.05, -0.22, 0.07], "O 67": [-0.25, 0.07, 0.01], "Al 68": [-0.18, 0.08, 0.13], "O 69": [-0.24, 0.08, 0.27], "Al 70": [0.04, -0.07, 0.34], "O 72": [-0.2, -0.02, 0.07], "Al 76": [0.44, 0.97, 6.95], "O 80": [-0.28, 0.14, 0.12], "Al 81": [0.32, 0.14, 0.13], "O 82": [0.02, -0.01, 0.43], "Al 85": [-0.29, 0.17, 1.03], "Al 87": [-0.25, -0.09, 0.19], "O 89": [0.28, -0.16, 0.47], "O 94": [0.34, 0.03, 0.18], "O 96": [-0.15, 0.16, 0.03], "Cl 97": [1.47, -0.8, 6.96], "H 99": [-0.18, 0.39, -0.01], "Cl 101": [-0.12, -0.24, 0.05], "Cl 103": [0.15, 0.05, 0.21]}}, "notes_on_the_results": {"doubts": ["A kick of 21.84 eV already tears Cl off the Al, which stays. So the kick that the Al needs doesn't show how strongly it's held."]}, "run_times": ["r²SCAN relaxation in VASP (105 atoms): 429 s on 32 vCPUs (AMD EPYC).", "single point in VASP (r²SCAN), 8 runs (103 to 105 atoms): 58 to 2,118 s each on 32 vCPUs (AMD EPYC, Intel Xeon).", "single points of a free atom or molecule in VASP, in several spin states (r²SCAN), 5 runs (2 atoms): 32 to 112 s each on 16 vCPUs (AMD EPYC, Intel Xeon).", "a leg of a r²SCAN trajectory in VASP, 18 runs (105 atoms): 1,458 to 5,538 s each on 32 vCPUs (AMD EPYC, Intel Xeon).", "PBEsol relaxation in VASP (105 atoms): 208 s on 32 vCPUs (AMD EPYC).", "a leg of a PBEsol trajectory in VASP, 7 runs (105 atoms): 2,429 to 4,571 s each on 32 vCPUs (AMD EPYC, Intel Xeon).", "single point in VASP (PBEsol), 2 runs (103 atoms): 385 to 669 s each on 32 vCPUs (AMD EPYC).", "single points of a free atom or molecule in VASP, in several spin states (PBEsol), 2 runs (2 atoms): 27 to 29 s each on 16 vCPUs (AMD EPYC).", "RPBE relaxation in VASP (105 atoms): 316 s on 32 vCPUs (Intel Xeon).", "a leg of a RPBE trajectory in VASP, 9 runs (105 atoms): 1,284 to 5,184 s each on 32 vCPUs (AMD EPYC).", "single point in VASP (RPBE), 2 runs (103 atoms): 794 to 920 s each on 32 vCPUs (AMD EPYC).", "single points of a free atom or molecule in VASP, in several spin states (RPBE), 2 runs (2 atoms): 34 to 35 s each on 16 vCPUs (Intel Xeon).", "single points in VASP (r²SCAN, r²SCAN+rVV10, PBEsol, RPBE), 2 runs (103 to 105 atoms): 104 to 240 s each on 32 vCPUs (AMD EPYC).", "single points of a free atom or molecule in VASP, in several spin states (r²SCAN, r²SCAN+rVV10, PBEsol, RPBE) (2 atoms): 62 s on 16 vCPUs (AMD EPYC).", "r²SCAN single point in VASP, with Bader's charges by critic2 (105 atoms): 100 s on 32 vCPUs (AMD EPYC).", "single points in VASP (r²SCAN, HSE06), 2 runs (103 to 105 atoms): 376 to 996 s each on 32 vCPUs (AMD EPYC).", "single points of a free atom or molecule in VASP, in several spin states (r²SCAN, HSE06) (2 atoms): 54 s on 16 vCPUs (AMD EPYC)."]}